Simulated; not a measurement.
{"subject": "Diffusion of one Pd adatom at a close-packed step of W(110)", "series": ["Adatoms at a close-packed step of W(110), in which the adatom changes", "Pd adatoms at a close-packed step of metals' bcc (110) faces, in which the substrate's metal changes"], "substrate": "The cell has W₈₀ and one adatom, in 10.95 × 11.83 Å at 90°, and is 24.8 Å high. It was cut from the bcc crystal (a = 3.162 Å in r²SCAN+rVV10), with close-packed rows along x, and its lowest 40 atoms are held. The slab is the vicinal (5 4 1) face, whose straight steps have no kinks and lie only four or five rows apart. The clean slab was relaxed in each semilocal method, also from one random shake, which found nothing lower by over 0.02 eV. No other reconstruction was tried, whatever the real face does.", "method": {"r²SCAN+rVV10": "Plane-wave PAW in the DFT code, with a cutoff of 450 eV (the middle of a smooth one), 3 × 3 k-points centred on Γ, Gaussian smearing of 0.15 eV extrapolated to zero, and a dipole correction. Sites and saddles were run without spin, unless a test of each found a lower magnetic state. Each site and saddle is converged to 0.03 eV/Å on DFT's own forces, and each saddle's DFT curvature along its path is negative or nearly zero, unless a doubt says otherwise. Forces had an SCF tolerance of 1e-6 eV an atom, which is looser than the default. Each energy had the default, and the program's search for lower electronic states. In a magnetic slab that search keeps the order of the slab's moments.", "PBEsol": "Converged in the same way at its own lattice constant (-0.2%), with a cutoff of 420 eV. Its points began at r²SCAN+rVV10's, and it had no search of its own for other sites or paths.", "RPBE": "Converged in the same way at its own lattice constant (+1.1%), with a cutoff of 420 eV. Its points began at r²SCAN+rVV10's, and it had no search of its own for other sites or paths.", "search": "The learned potential PET-MAD-S v1.6.0, corrected to this case's 30 r²SCAN+rVV10 points, proposed the structures. From 26 unlike places it found 4 sites and traced 5 paths between sites, and 2 exchanges with one surface atom, of which DFT followed the lowest if it came within about 0.6 eV of the hops. Every energy here is DFT's, but which sites a saddle joins, and the stability of each point in other directions, rest on that corrected potential. An exchange that DFT didn't follow can still end far below the adatom's lowest site.", "left_out": "The energies have no zero-point or thermal part, and no spin–orbit coupling. The cell is neutral, and the surface has no defects but those named."}, "known_errors": ["Against 5 measured barriers along steps, r²SCAN+rVV10's median error is 35% (0.27 eV), and against 10 measured Ehrlich–Schwoebel barriers it is 0.15 eV (120% of their mean size), with 0.68 eV the worst. PBEsol's are 39% and 136%, and RPBE's 30% and 98%. Always guessing the median measured value would err by 18% and 0.05 eV (44%), so both miss our marks. It was noticed afterwards that one measured descent probably counts from a trap at the step's brink. Counted so, r²SCAN+rVV10's median error falls to 0.10 eV (85%), which still misses. Real steps have kinks, at which descent can be easier. On flat faces, mostly of metals, r²SCAN+rVV10's barriers have a median error of 26% against 87 measurements, which misses our mark of 20%.", "Against 26 measured adsorption energies of metal atoms, nearly all on metals, r²SCAN+rVV10's median error is 26% (0.53 eV; always guessing the measured median gives 15%), and it binds too strongly in 21. That misses our mark of 10%.", "A harder search from other starts, begun on another potential, was made for 7 random cases of this sort (1 slower one had not ended, and may do worse). It changed none of 27 barriers by over 0.03 eV, and 1 more had a value in only one of the searches. Rearranged structures are only met by chance, and it met one over 0.1 eV below the usual search's lowest in none of those cases.", "In 4 random cases at steps, one more layer with a finer k-mesh and more vacuum changed barriers by a mean of 0.02 eV (4% of their mean size) and at most 0.05 eV, and adsorption energies by a mean of 0.01 eV (1% or less of their mean size) and at most 0.01 eV. It changed one case's Ehrlich–Schwoebel barriers by more, from +0.09 to -0.06 eV by a hop, and from -0.07 to -0.16 by exchange. Wider terraces weren't tried. "], "meanings": "An adsorption energy is from the clean slab and the free atom, and is negative where the atom binds. The terrace's hop runs along the step, between the first and second rows behind the edge's own. A barrier for descending counts from the lowest site at the brink, or from the terrace's if the brink has none. An Ehrlich–Schwoebel barrier is the descent's saddle less that of the terrace's hop. In an exchange the adatom takes the place of an atom of the edge, and pushes it out to the step's foot. Exchange on the terrace and along the foot isn't covered, though on some (100) faces it is the terrace's easier move.", "doubts": ["Some of these results are doubtful; see the notes after them."], "energies_eV": {"barrier for hopping on the terrace": {"r²SCAN+rVV10": 0.524, "PBEsol": 0.514, "RPBE": 0.443}, "barrier for hopping along the step's foot": {"r²SCAN+rVV10": 0.356, "PBEsol": 0.351, "RPBE": 0.281}, "barrier for descending by a hop": {"r²SCAN+rVV10": 0.771, "PBEsol": 0.781, "RPBE": 0.62}, "Ehrlich–Schwoebel barrier, by a hop": {"r²SCAN+rVV10": 0.404, "PBEsol": 0.409, "RPBE": 0.289}, "energy at the step's foot, from the terrace": {"r²SCAN+rVV10": -0.262, "PBEsol": -0.297, "RPBE": -0.134}, "adsorption energy at the step's foot": {"r²SCAN+rVV10": -5.323, "PBEsol": -5.357, "RPBE": -4.133}}, "agreement_between_methods": ["The barrier for hopping along the step's foot spans 0.075 eV among these 3 methods, or 23% of their mean size.", "The adsorption energy at the step's foot spans 1.224 eV among these 3 methods, or 25% of their mean size.", "They agree on the sign of each energy that more than one of them gives."], "rates_per_second": {"about": "At 25, 100, 250 and 400 °C, for crossing one copy of that saddle from the site that its barrier counts from, by transition-state theory with no tunnelling or recrossing. Every method takes r²SCAN+rVV10's prefactors, which treat the adatom alone, on a held slab, as a quantum harmonic oscillator. The prefactors haven't been checked against measurements, and an error of 0.1 eV in a barrier changes a rate 49-fold at 25 °C and 5.6-fold at 400 °C.", "hopping on the terrace": {"prefactor": "1.2e12, 1.2e12, 1.2e12, 1.2e12 (from vibrations of 1.0, 3.0 and 5.4 THz at the site, and 2.7 and 5.5 THz across the saddle)", "r²SCAN+rVV10": "1.6e3, 9.7e4, 1.0e7, 1.4e8", "PBEsol": "2.4e3, 1.3e5, 1.3e7, 1.6e8", "RPBE": "3.8e4, 1.2e6, 6.2e7, 5.6e8", "fastest_over_slowest": "23, 12, 6, 4"}, "hopping along the step's foot": {"prefactor": "2.0e12, 2.0e12, 2.0e12, 2.0e12 (from vibrations of 2.1, 2.7 and 4.6 THz at the site, and 2.8 and 4.8 THz across the saddle)", "r²SCAN+rVV10": "1.9e6, 3.0e7, 7.3e8, 4.2e9", "PBEsol": "2.3e6, 3.5e7, 8.1e8, 4.6e9", "RPBE": "3.5e7, 3.1e8, 3.8e9, 1.5e10", "fastest_over_slowest": "19, 10, 5.3, 3.6"}, "descending by a hop": {"prefactor": "1.2e12, 1.2e12, 1.2e12, 1.2e12 (from vibrations of 1.1, 2.9 and 5.3 THz at the site, and 2.7 and 5.5 THz across the saddle)", "r²SCAN+rVV10": "1.1e-1, 4.5e1, 4.4e4, 2.0e6", "PBEsol": "7.3e-2, 3.3e1, 3.5e4, 1.7e6", "RPBE": "3.9e1, 4.9e3, 1.2e6, 2.7e7", "fastest_over_slowest": "5.3e2, 1.5e2, 36, 16"}}, "sites_and_saddles_in_r²SCAN+rVV10": {"terrace site": {"nearest_neighbours_A": "1 W at 2.54, 1 W at 2.55, 1 W at 2.92, 1 W at 2.98", "distance_beyond_the_edge's_row_A": -3.74, "height_over_the_edge's_row_A": 2.06, "most_displaced_atom_of_the_slab": "W, by 0.07 Å", "adatom's_Bader_charge_e": -0.53, "adatom's_Hirshfeld_moment_muB": 0.0, "change_in_the_work_function_eV": -0.26, "atoms_around_the_adatom_A": "Pd 0.00 0.00 0.00; W -0.96 -1.64 -1.69; W 0.90 0.96 -2.18; W 1.81 -1.57 -1.66; W -1.87 0.91 -2.13; W -0.05 -0.77 -4.05"}, "saddle on the terrace": {"energy_over_the_terrace_site_eV": 0.524, "nearest_neighbours_A": "1 W at 2.50, 1 W at 2.51", "distance_beyond_the_edge's_row_A": -3.77, "height_over_the_edge's_row_A": 2.15, "most_displaced_atom_of_the_slab": "W, by 0.07 Å", "adatom's_Bader_charge_e": -0.46, "adatom's_Hirshfeld_moment_muB": 0.0, "change_in_the_work_function_eV": -0.22, "adatom's_rough_share_of_the_motion_along_the_path": 0.97, "atoms_around_the_adatom_A": "Pd 0.00 0.00 0.00; W -0.51 0.91 -2.27; W 0.49 -1.69 -1.79; W 2.25 0.87 -2.24; W -2.27 -1.62 -1.77; W 3.21 -1.63 -1.79; W -3.22 0.87 -2.25"}, "site at the brink": {"energy_over_the_terrace_site_eV": 0.156, "nearest_neighbours_A": "1 W at 2.55, 1 W at 2.57, 1 W at 2.92, 1 W at 2.95", "distance_beyond_the_edge's_row_A": -1.2, "height_over_the_edge's_row_A": 2.03, "most_displaced_atom_of_the_slab": "W, by 0.07 Å", "adatom's_Bader_charge_e": -0.54, "adatom's_Hirshfeld_moment_muB": 0.0, "change_in_the_work_function_eV": -0.2, "atoms_around_the_adatom_A": "Pd 0.00 0.00 0.00; W 0.96 0.97 -2.15; W -0.94 -1.60 -1.78; W -1.80 0.91 -2.11; W 1.84 -1.52 -1.73; W -0.05 -0.80 -4.03"}, "saddle of the descent by a hop": {"energy_over_the_terrace_site_eV": 0.928, "nearest_neighbours_A": "1 W at 2.49, 1 W at 2.52", "distance_beyond_the_edge's_row_A": 1.02, "height_over_the_edge's_row_A": 1.86, "most_displaced_atom_of_the_slab": "W, by 0.07 Å", "adatom's_Bader_charge_e": -0.51, "adatom's_Hirshfeld_moment_muB": 0.0, "cell's_moment_muB": 0.08, "change_in_the_work_function_eV": -0.11, "adatom's_rough_share_of_the_motion_along_the_path": 0.99, "atoms_around_the_adatom_A": "Pd 0.00 0.00 0.00; W 1.38 0.64 -1.96; W -1.42 0.64 -1.98; W 0.35 -1.15 -3.74; W 0.40 3.12 -2.43; W -0.54 1.40 -4.29; W 4.06 0.65 -2.02; W -2.39 -1.16 -3.75"}, "site at the step's foot": {"energy_over_the_terrace_site_eV": -0.262, "nearest_neighbours_A": "1 W at 2.58, 1 W at 2.67, 1 W at 2.73, 1 W at 2.90", "distance_beyond_the_edge's_row_A": 2.61, "height_over_the_edge's_row_A": -0.04, "most_displaced_atom_of_the_slab": "W, by 0.08 Å", "adatom's_Bader_charge_e": -0.57, "adatom's_Hirshfeld_moment_muB": 0.0, "change_in_the_work_function_eV": -0.05, "atoms_around_the_adatom_A": "Pd 0.00 0.00 0.00; W 1.02 0.78 -2.24; W -0.86 -1.81 -1.77; W -0.80 2.58 -0.43; W -1.78 0.75 -2.16; W 1.90 -1.76 -1.78; W 1.96 2.53 -0.45"}, "saddle along the step's foot": {"energy_over_the_terrace_site_eV": 0.094, "nearest_neighbours_A": "1 W at 2.59, 1 W at 2.65, 1 W at 2.66", "distance_beyond_the_edge's_row_A": 2.64, "height_over_the_edge's_row_A": 0.11, "most_displaced_atom_of_the_slab": "W, by 0.07 Å", "adatom's_Bader_charge_e": -0.47, "adatom's_Hirshfeld_moment_muB": 0.0, "change_in_the_work_function_eV": -0.06, "adatom's_rough_share_of_the_motion_along_the_path": 0.97, "atoms_around_the_adatom_A": "Pd 0.00 0.00 0.00; W -0.57 0.77 -2.40; W 0.40 -1.76 -1.93; W 0.48 2.55 -0.61; W 2.20 0.76 -2.34; W -2.27 2.54 -0.60; W -2.33 -1.76 -1.95; W 3.14 -1.76 -1.96; W -3.29 0.76 -2.34; W 3.19 2.57 -0.60"}}, "clean_surface": {"work_function_eV": {"r²SCAN+rVV10": 4.75, "PBEsol": 4.71, "RPBE": 4.47}, "largest_Hirshfeld_moment_of_an_atom_muB": {"r²SCAN+rVV10": 0.26, "PBEsol": 0.0, "RPBE": 0.0}}, "free_atom": {"moment_muB": {"r²SCAN+rVV10": 0.0, "PBEsol": 0.0, "RPBE": 0.0}}, "notes_on_the_results": {"doubts": ["The clean slab is magnetic in r²SCAN+rVV10 (up to 0.26 μB on an atom), but not in PBEsol and RPBE. That magnetism may be an error of the functional, which its values then carry."]}, "run_times": ["r²SCAN+rVV10 relaxation of a bulk metal in the DFT code (1 atoms): 9 s on 8 vCPUs (AMD EPYC).", "r²SCAN+rVV10 relaxation of a clean slab (80 atoms): 2,432 s on 16 vCPUs (AMD EPYC).", "search for sites and paths on the learned potential PET-MAD-S v1.6.0 (81 atoms): 261 s on 8 vCPUs (Intel Xeon).", "r²SCAN+rVV10 single points that steer the search in the DFT code, 7 runs (81 atoms): 57 to 251 s each on 16 vCPUs (AMD EPYC).", "search for sites and paths on the learned potential PET-MAD-S v1.6.0, corrected to the DFT points so far, 5 runs (81 atoms): 100 to 512 s each on 8 vCPUs (AMD EPYC).", "r²SCAN+rVV10 points that settle a minimum, and its search for lower states, in the DFT code, 3 runs (81 atoms): 1,623 to 2,447 s each on 16 vCPUs (AMD EPYC).", "r²SCAN+rVV10 points that settle a saddle, and its search for lower states, in the DFT code, 3 runs (81 atoms): 1,855 to 2,629 s each on 16 vCPUs (AMD EPYC).", "r²SCAN+rVV10 single point of a clean slab, with the search for lower states, in the DFT code (80 atoms): 2,978 s on 16 vCPUs (AMD EPYC).", "r²SCAN+rVV10 states of a free atom in the DFT code (1 atoms): 108 s on 8 vCPUs (AMD EPYC).", "r²SCAN+rVV10 single points for the adatom's vibrations in the DFT code, 6 runs (81 atoms): 673 to 901 s each on 16 vCPUs (AMD EPYC).", "PBEsol relaxation of a bulk metal in the DFT code (1 atoms): 8 s on 8 vCPUs (AMD EPYC).", "PBEsol relaxation of a clean slab, 2 runs (80 atoms): 50 to 360 s each on 16 vCPUs (AMD EPYC).", "PBEsol single point of a clean slab, with the search for lower states, in the DFT code (80 atoms): 309 s on 16 vCPUs (AMD EPYC).", "PBEsol states of a free atom in the DFT code (1 atoms): 14 s on 8 vCPUs (AMD EPYC).", "PBEsol points that settle a minimum, and its search for lower states, in the DFT code, 3 runs (81 atoms): 303 to 327 s each on 16 vCPUs (AMD EPYC).", "PBEsol points that settle a saddle, and its search for lower states, in the DFT code, 3 runs (81 atoms): 330 to 415 s each on 16 vCPUs (AMD EPYC).", "RPBE relaxation of a bulk metal in the DFT code (1 atoms): 7 s on 8 vCPUs (AMD EPYC).", "RPBE relaxation of a clean slab, 2 runs (80 atoms): 54 to 325 s each on 16 vCPUs (AMD EPYC).", "RPBE single point of a clean slab, with the search for lower states, in the DFT code (80 atoms): 349 s on 16 vCPUs (AMD EPYC).", "RPBE states of a free atom in the DFT code (1 atoms): 18 s on 8 vCPUs (AMD EPYC).", "RPBE points that settle a minimum, and its search for lower states, in the DFT code, 3 runs (81 atoms): 351 to 626 s each on 16 vCPUs (AMD EPYC).", "RPBE points that settle a saddle, and its search for lower states, in the DFT code, 3 runs (81 atoms): 379 to 538 s each on 16 vCPUs (AMD EPYC)."]}